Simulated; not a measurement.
{"formula": "Ba2GeTe4", "space_group": "Ama2", "property": "dielectric response", "method": {"name": "r²SCAN perturbation theory for the field, and r²SCAN+rVV10 finite displacements for the vibrations, at 0 K", "program": "dft", "known_error": "In our tests against measurements, in r²SCAN, electronic permittivities of main-group and closed-shell compounds were typically 4% too high (65 crystals), and static ones under 20 were 4% off (85, mostly measured at room temperature)."}, "notes": ["In our tests on crystals that have gaps under 1.5 eV and no Pb or Bi, the electronic permittivity was up to 40% off.", "The indices and the reflectance, at normal incidence, hold well below the gap and above the vibrations, and the polarisability is by Clausius and Mossotti's relation. A single permittivity is a mean over directions, and the single index and the reflectance follow from the mean electronic permittivity. The principal indices are listed lowest first, and the birefringence is their spread.", "Tensors have x along a and y in the plane of a and b, and a Born tensor is that of the atom at its site's listed position, with a row for each direction of the field. An element's sites are numbered in the structure's order.", "The listed frequencies are harmonic, at Γ and transverse, with each degenerate set given once. Stability away from Γ wasn't calculated.", "The static permittivity is for a cell that keeps its shape, so it leaves out any part from a piezoelectric strain.", "The values leave out spin–orbit coupling.", "The remaining notes are on the crystal's structure and ground state.", "Without spin–orbit coupling, a narrow gap in r²SCAN+rVV10 of a compound of Sb, Te, Hg or Tl can be too wide as well as too narrow.", "With spin–orbit coupling a gap in r²SCAN+rVV10 is usually too narrow, so it needn't be nearer the real one than the gap without."], "caution": "Some of these results are doubtful; see the notes after them.", "values": {"static_permittivity": 12.1, "electronic_permittivity": 7.11, "ionic_permittivity": 5.01, "refractive_index": 2.67, "principal_refractive_indices": [2.597, 2.685, 2.714], "birefringence": 0.117, "reflectance_below_the_gap": 0.207, "electronic_polarisability_Å3_per_formula_unit": 43.4, "static_permittivity_tensor": [[12.6, 0, 0], [0, 11.9, 0], [0, 0, 11.9]], "electronic_permittivity_tensor": [[7.21, 0, 0], [0, 6.74, 0], [0, 0, 7.37]], "born_charges_e": [{"site": "Ba1", "mean": 2.62, "tensor": [[2.9, 0.44, 0], [0.04, 2.65, 0], [0, 0, 2.32]]}, {"site": "Ba2", "mean": 2.74, "tensor": [[2.42, 0, 0], [0, 2.42, 0.27], [0, -0.19, 3.37]]}, {"site": "Ge", "mean": 2.39, "tensor": [[2.33, 0, 0], [0, 2.28, 0.11], [0, -0.24, 2.57]]}, {"site": "Te1", "mean": -2.2, "tensor": [[-2.13, 0, 0], [0, -1.91, 0.46], [0, 0.54, -2.54]]}, {"site": "Te2", "mean": -1.86, "tensor": [[-1.68, 0, 0], [0, -2.21, -0.15], [0, -0.01, -1.68]]}, {"site": "Te3", "mean": -1.85, "tensor": [[-1.92, -0.12, -0.13], [-0.16, -1.61, -0.27], [-0.17, -0.17, -2.02]]}], "infrared_active_frequencies_cm-1": [30, 35, 39, 40, 44, 52, 60, 66, 68, 76, 78, 80, 82, 92, 94, 94, 97, 100, 102, 102, 110, 128, 133, 134, 134, 140, 211, 212, 218, 221, 224], "permittivity_that_each_adds": [0.78, 0.01, 0.18, 0.15, 0.16, 0.01, 0.27, 0.11, 0.45, 0.15, 0.07, 0.1, 0.14, 0.17, 0.06, 0.38, 0.01, 0.04, 0.0, 0.09, 0.11, 0.63, 0.4, 0.07, 0.0, 0.03, 0.14, 0.02, 0.15, 0.13, 0.0], "other_optical_frequencies_cm-1": [24, 40, 59, 76, 81, 99, 109, 225], "highest_polar_longitudinal_frequency_cm-1": 229}, "structure": {"cell": {"a": 11.383, "b": 11.529, "c": 8.26}, "sites": [["Ba", "4a", 0, 0, 0], ["Ba", "4b", 0.25, 0.1984, 0.4372], ["Ge", "4b", 0.25, 0.2781, 0.9632], ["Te", "4b", 0.25, 0.0798, 0.8104], ["Te", "4b", 0.25, 0.4317, 0.7321], ["Te", "8c", 0.0583, 0.2922, 0.1345]], "relaxed_in": "r²SCAN+rVV10", "starting_structure": "a calculated one, made by putting other elements into a structure from the Materials Project or the Crystallography Open Database and relaxing it with the learned potential PET-OMat"}, "ground_state": {"method": "r²SCAN+rVV10", "program": "dft", "energy_above_hull_meV_per_atom": 37, "magnetic_order": "none"}, "notes_on_the_results": {"notes": ["The least direct gap is only 1.04 eV in r²SCAN+rVV10, whose gaps are usually too narrow, so the electronic permittivity and the figures that grow with it may be too large. In our tests r²SCAN's ε∞ was 7% above measurement in GaAs, but 29% in Cu₂O, whose band edge has d states.", "Of the 5.01 that the ions add to the mean permittivity, 0.78 comes from the vibration at 30 cm⁻¹ (kinetic energy 51% Te and 48% Ba), 0.63 from that at 128 cm⁻¹ (64% Te and 35% Ba) and 0.45 from that at 68 cm⁻¹ (51% Ba and 41% Te). The polar vibrations' mean frequency, weighted by what each adds and taken over inverse squares, is 55 cm⁻¹.", "The lowest optical vibration's kinetic energy is 56% Ba and 44% Te, and the highest one's 74% Ge and 26% Te."]}, "run_times": {"this_property": ["r²SCAN+rVV10 finite-difference Γ-point phonons with their ground state (14 atoms, 48 k-points): 6.0 min on 16 vCPUs (Intel Xeon).", "r²SCAN DFPT permittivity and Born charges with their ground state (14 atoms, 48 k-points, further k-points of its own for the field's response): 96 s on 16 vCPUs (Intel Xeon).", "Together these used 2.0 vCPU-hours."]}}